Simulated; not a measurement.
{"formula": "GdAs", "space_group": "Fm-3m", "property": "the band gap in LAK, TASK, mTASK or HLE17, semilocal stand-ins for a hybrid", "method": {"name": "a meta-GGA made for gaps, starting from the crystal as relaxed in r²SCAN+rVV10", "program": "VASP 6.6.1", "settings": {"functional": "mTASK"}, "in_general": "Each meta-GGA is self-consistent on the ground state's structure and magnetic order, without spin–orbit coupling. In our tests against measured gaps, mean errors for s–p semiconductors and wide-gap insulators were: TASK +0.1 and −0.5 eV, mTASK +0.4 and +0.5, LAK −0.2 and −2.4, HLE17 −0.3 and −1.7, and r²SCAN −0.6 and −2.5. All were low for oxides with empty d shells, and TASK averaged −0.7 in oxides and fluorides. VASP gives the levels, and our own scripts find the band edges. Any check in GPAW calls Libxc through a wrapper of our own for LAK and HLE17, and makes some of its PAW files afresh."}, "values": {"band_gap_in_mTASK_in_eV": null, "excess_of_the_least_direct_gap_over_the_band_gap_in_mTASK_in_eV": null}, "structure": {"cell": {"a": 5.862}, "sites": [["Gd", "4a", 0, 0, 0], ["As", "4b", 0.5, 0.5, 0.5]], "relaxed_in": "r²SCAN+rVV10", "starting_structure": "a measured one from the Crystallography Open Database"}, "notes_on_the_results": {"notes": ["Band gap in mTASK, by VASP, on the structure and in the magnetic order that r²SCAN+rVV10 gave: not settled, since the electrons did not reach self-consistency."]}, "run_times": {"this_calculation": ["VASP, mTASK ground state and band-edge search, including its r²SCAN start, with its SCF unconverged (4 atoms, 256 k-points, spin-polarised): 24 min on 16 vCPUs (AMD EPYC)."]}}